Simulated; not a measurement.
{"formula": "Zn3P2", "space_group": "P4_2/nmc", "property": "an insulator's quasiparticle gap, with spin–orbit coupling", "method": {"name": "G₀W₀ with spin–orbit coupling, starting from the crystal as relaxed in r²SCAN", "program": "dft", "run_in": "G₀W₀ with spin–orbit coupling", "as_run": ["G₀W₀ from r²SCAN, by the DFT code, on the structure that r²SCAN relaxed in the DFT code, with the screening's full dependence on frequency and without phonons. Each band edge is then moved as spin–orbit coupling moves it in r²SCAN."], "by_quantity": ["band gap, least direct gap: G₀W₀ from r²SCAN, plus r²SCAN's shift by spin–orbit coupling"], "in_general": "One step of many-body perturbation theory corrects the band edges, usually r²SCAN's. With elements beyond Ni, each then moves as spin–orbit coupling moves it in r²SCAN. Excitons and phonons are left out. On 23 heavy-atom crystals it missed measured gaps by 0.2 eV on average and 0.9 at worst, mostly too wide. Beyond those, CsF's was 0.8 too narrow. Copper's filled d levels make gaps about 1 eV too narrow, probably partly because our basis is incomplete. The DFT code calculates the quasiparticle levels, and r²SCAN's with and without the coupling. Our own scripts extrapolate the first in plane waves and k-points, interpolate them onto the crystal's denser bands, and add the coupling's effect.", "caveats": ["No parameter was fitted to measurement, but r²SCAN is G₀W₀'s usual start here because it came nearest to measured gaps in tests, which may have included this crystal."]}, "notes": ["G₀W₀ from r²SCAN, by the DFT code, on the structure that r²SCAN relaxed in the DFT code, with the screening's full dependence on frequency and without phonons. Each band edge is then moved as spin–orbit coupling moves it in r²SCAN."], "values": {"band_gap_by_G₀W₀_plus_r²SCAN's_shift_by_spin–orbit_coupling_in_eV": 1.2, "least_direct_gap_by_G₀W₀_plus_r²SCAN's_shift_by_spin–orbit_coupling_in_eV": 1.2, "excess_of_the_least_direct_gap_over_the_band_gap_by_G₀W₀_plus_r²SCAN's_shift_by_spin–orbit_coupling_in_eV": 0}, "structure": {"origin_choice": 2, "cell": {"a": 8.03, "c": 11.336}, "sites": [["Zn", "8g", 0.25, 0.0335, 0.1354], ["Zn", "8g", 0.25, 0.5029, 0.3972], ["Zn", "8g", 0.25, 0.5336, 0.8568], ["P", "4c", 0.75, 0.25, 0.0029], ["P", "4d", 0.25, 0.25, 0.4957], ["P", "8f", 0.0038, 0.9962, 0.25]], "relaxed_in": "r²SCAN", "starting_structure": "a measured one from the Crystallography Open Database"}, "notes_on_the_results": {"notes": ["Band gap in G₀W₀, with spin–orbit coupling: 1.20 eV, direct, at Γ. Without the coupling the band gap is 1.21 eV. The steps and the error that follow are of that gap.", "In r²SCAN, G₀W₀'s two edge states lie 0.68 eV apart. With bare exact exchange in place of r²SCAN's exchange and correlation they would lie 6.5 eV apart, so screening takes back 5.2 eV. The quasiparticles' weights Z are 0.76 at the top and 0.78 at the bottom.", "Convergence: 8 k-points, with the screening and the empty bands cut off at 100 eV, give an unconverged 1.19 eV. Extrapolating the mesh, from 4 and 8 points, changes that by +0.06 eV. Extrapolating the basis, by runs with harder PAW files and cutoffs of up to 260 eV on a coarser mesh, and by a remainder that is fitted to higher cutoffs in small cells, changes it by −0.05 eV. The numerical error is about ±0.08 eV, mostly from the k-mesh."], "on_the_method": {"caveats": ["The numerical error is about ±0.08 eV, mostly from the k-mesh."], "uncertainty_of_the_calculation": {"band gap": "0.08 eV"}}}, "run_times": {"this_calculation": ["G₀W₀@r²SCAN quasiparticle energies with their ground state, 4 runs (40 atoms): from 2.2 min (1 k-point, 2,066 bands, 105 eV screening cutoff) to 12 min (1 k-point, 3,798 bands, 165 eV screening cutoff) on 16 vCPUs (AMD EPYC), summing to 31 min.", "G₀W₀@r²SCAN quasiparticle energies with their ground state (40 atoms, 1 k-point, 1,844 bands, 100 eV screening cutoff): 4.0 min on 4 vCPUs (AMD EPYC).", "G₀W₀@r²SCAN quasiparticle energies with their ground state (40 atoms, 1 k-point, 7,239 bands, 260 eV screening cutoff): 29 min on 60 vCPUs (AMD EPYC).", "r²SCAN single point with band energies (40 atoms, 36 k-points, bands at 1 k-point): 37 s on 4 vCPUs (Intel Xeon 6975P-C).", "r²SCAN+SOC single point with band energies (40 atoms, 36 k-points, with a search for the band edges over many further k-points): 58 s on one H100 GPU.", "Together these used 37 vCPU-hours and 58 s of an H100."]}}